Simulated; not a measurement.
{"formula": "ZrTi5", "space_group": "P-62m", "property": "Bader charges", "method": {"name": "r²SCAN, with Bader's analysis of an all-electron density by linearised augmented plane waves (LAPW), on the structure that was relaxed by PAW", "program": "The DFT code, after a first analysis in the DFT code", "known_error": "LAPW is used since a first analysis by PAW showed a very flat density between the atoms. There a small change of the density can create, remove or multiply the electrons outside the atoms, and the DFT code warns that even a small error or strain can change an atom's charge by over 1 e. We give no figure for LAPW's own error, and these values are for one functional, one volume and one k-mesh, and for its default basis. A larger basis can still change or remove a faint maximum."}, "notes": ["A Bader charge is not an oxidation state: in a salt it's usually smaller, and in an alloy it also counts how the atoms share the space.", "Our own script averages the atoms' charges, and gives any maximum of the density on a bond between two like atoms of a non-metal or metalloid to those atoms.", "Electrons between the atoms, as in an electride, count as an atom's unless the density has a maximum there."], "caution": "The crystal's structure or ground state is in some doubt; see the notes after the results.", "values": {"mean_charges_e": {"Zr": -0.32, "Ti": 0.12}, "mean_basin_volumes_Å3": {"Zr": 23.2, "Ti": 17.1}, "electrons_outside_the_atoms_per_formula_unit": 0.28}, "structure": {"cell": {"a": 5.195, "c": 4.709}, "sites": [["Zr", "1a", 0, 0, 0], ["Ti", "2c", "1/3", "2/3", 0], ["Ti", "3g", 0.3534, 0, 0.5]], "relaxed_in": "r²SCAN", "starting_structure": "a calculated one from the Open Quantum Materials Database"}, "ground_state": {"method": "r²SCAN", "program": "dft", "energy_above_hull_meV_per_atom": 43, "magnetic_order": "none"}, "notes_on_the_results": {"notes": ["The density has maxima away from the nuclei, whose 0.28 electrons per formula unit belong to no atom.", "Those maxima are faint: on the way to a nearby nucleus the density falls by at most 0.019%. The charges of a formula unit's atoms add up to the electrons outside the atoms, and so depend on them too.", "A run by PAW on the same build, with a cutoff of 700 eV, has 0.28 electrons per formula unit outside the atoms, and the same charges within 0.01 e.", "The remaining notes are on the crystal's structure and ground state.", "Another structure of this formula, one from OQMD in space group C2/c, lies 16 meV per atom below the crystal."]}, "run_times": {"this_property": ["r²SCAN single point with Bader charges (6 atoms, 1,100 k-points): 47 s on 4 vCPUs (AMD EPYC).", "r²SCAN all-electron LAPW single point with Bader charges (6 atoms, 1,100 k-points): 97 s on 4 vCPUs (Intel Xeon).", "r²SCAN single point with Bader charges (6 atoms, 1,100 k-points, 700 eV cutoff): 25 s on 4 vCPUs (Intel Xeon).", "Together these used 11 vCPU-minutes."]}}